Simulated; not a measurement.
{"molecule": "BMe2(NHMe)", "what": "How dimethyl(methylamino)borane ionises, takes up an electron and breaks into ions, in the gas", "formula": "C3H10BN", "ligands": {"Me": "methyl", "NHMe": "methylamido"}, "about": "Each species is calculated as one molecule in vacuum, in its lowest form found. Molecules are chosen to fill series, and some have never been made.", "series": ["The ions of MMe2(NHMe), in the gas", "The ions of B(NHMe)X2, in the gas", "The ions of BMe2X, in the gas", "The ions of BMe₃₋ₙ(NHMe)ₙ, in the gas", "Ions by the loss of Me from MMe2(NHMe), in the gas", "Ions by the loss of X from B(NHMe)X2, in the gas", "Ions by the loss of Me from BMe2X, in the gas", "Ions by the loss of NHMe from MMe2(NHMe), in the gas", "Ions by the loss of NHMe from B(NHMe)X2, in the gas", "Ions by the loss of X from BMe2X, in the gas"], "method": {"program": "PySCF 2.15.1, with density fitting. Our own code converges most of its orbitals, by direct minimisation, moves the atoms, and does some of its sums in a faster order.", "structures": "Relaxed in ωB97X-D3(BJ) and def2-TZVP (def2-SVP on C and H past 12 atoms), with core potentials beyond Kr, and with diffuse s and p functions for an anion. Differences of its forces gave the harmonic vibrations. Hirshfeld's charges and spins rest on spherical, spin-restricted Hartree–Fock atoms in their ground configurations, with fractional fillings.", "search": "A neutral's shapes, conformers and spins were searched with the learned potential OrbMol-v2, and then with DFT. Each ion was relaxed in its likely spins, first in def2-SVP, from the neutral's structure, from forms that the potential proposed and, with up to 8 atoms, from stretched and bent ones. It's the lowest form that any start reached, even if its bonds changed. Other isomers weren't searched for, and may lie lower.", "energies": "Differences of single points on those structures, with all electrons and scalar relativity (X2C), in x2c-TZVPPall with diffuse s, p and d functions (on H, x2c-TZVPall with a diffuse s). Each electronic state is the lowest found in ωB97X-D3(BJ), and the other methods start from it. Open shells are unrestricted, and so is a singlet where that was found to lower it. The main method is ωB97M-V, whose VV10 term is added after convergence, and B2GP-PLYP is a double hybrid. Each species has the spin that is lowest in ωB97M-V, unless all three other functionals put another lower. PBE0, and r²SCAN more so, tend to spread a hole or an extra electron too widely, which makes such ions too stable. An anion counts only if it holds its electron, in ωB97M-V and at its own structure, since the energy of one that doesn't depends on the basis.", "CCSD(T)": "On BHandHLYP's determinant of the same state, in x2c-QZVPPall with diffuse s to f functions (on H, x2c-TZVPPall with diffuse s and p). The empty orbitals are cut to the natural ones with fillings over about 10⁻⁴, and MP2 adds the rest. The valence is correlated, with the outer core of groups 1 to 12 and the filled d shell of groups 13 and 14. It isn't extrapolated to a complete basis.", "shared_terms": "Every method's value includes the same spin–orbit shift, from two-component X2C with Boettger's screening, in a split-valence basis, with 30% exact and 70% non-collinear Slater exchange, whose spin part is scaled where a transition metal's spin would otherwise change. In tests that scaling itself lowered a state by up to 0.14 eV (2% of an ionisation energy), and which states had it isn't recorded. The shift can also miss much of a degenerate level's lowering, which matters most in small radicals of heavy metals. Adiabatic values and thresholds are for 0 K, with the same unscaled zero-point energies. Vertical ones have none. An affinity is positive where the anion lies below the neutral.", "neutrals_whose_search_was_refined_in_PBE0-D3(BJ)_in_dft": ["BMe2(NHMe)", "CH3", "BMe2", "NHMe"]}, "checks_against_measurements": ["On 58 measured vertical ionisation energies of main-group molecules (all closed-shell, and mostly halides, hydrides and organics), ωB97M-V is off by a mean of 0.14 eV (1.3%), which passes the limit of 3% that was set beforehand, as do its trends. Its mean signed error is -0.7%, and its largest is 0.64 eV. Its differences between related molecules are 8% off, and 123 of the 123 that are clearly not zero have the right sign. The other methods' mean errors are PBE0-D3(BJ) 2.6% on 58, r²SCAN-D4 3.9% on 58, B2GP-PLYP-D3(BJ) 1.5% on 58, CCSD(T) 0.8% on 57.", "On 34 measured adiabatic ionisation energies of main-group molecules (mostly small hydrides, halides and alkyls, and none of Ga, In, Sn or Zn), ωB97M-V is off by a mean of 0.16 eV (1.6%), which passes the limit of 3% that was set beforehand, as do its trends. It had no case like this one, so this counts as unchecked.", "On 16 measured thresholds of dissociative ionisation (of halomethanes, three hydrides and three carbonyls), ωB97M-V is off by a mean of 0.25 eV (2.1%), which passes the limit of 3% that was set beforehand, as do its trends. It had no case like this one, so this counts as unchecked.", "Vertical affinities and the other thresholds have no check of their own."], "check_of_the_search": "120 of these molecules, of up to 25 atoms, were drawn at random and calculated again from other starts, with twice the search. Of 63 main-group ones, 59 kept their ionisation energies and adiabatic affinity within 0.05 eV (about 0.5% of an ionisation energy), and in 1 a value changed by over 0.2 eV or only one search found the ion. Of 57 with a transition metal, 54 kept their ionisation energies and adiabatic affinity within 0.05 eV (about 0.5% of an ionisation energy), and in none a value changed by over 0.2 eV or only one search found the ion.", "check_in_a_second_code": "Psi4 1.11 repeated ωB97M-V's single points for 56 small molecules drawn at random, from its own first guess and with no search for the electronic state. Of 99 adiabatic ionisation energies and affinities, 88 agree within 0.02 eV (about 0.2% of an ionisation energy, or 1% of an affinity), and 9 differ by over 0.1 eV. In 8 of those Psi4's total energies are the higher, as they would be if it stopped in a higher state. The median difference is 0.3 meV. ", "ionisation": {"vertical_ionisation_energy": {"eV": {"ωB97M-V": 9.55, "PBE0-D3(BJ)": 9.39, "r²SCAN-D4": 9.28, "B2GP-PLYP-D3(BJ)": 9.56, "CCSD(T)": 9.68}, "agreement": "They agree on its sign, and span 0.40 eV (4% of ωB97M-V's).", "of_which_eV": {"spin–orbit": 0.0}}, "adiabatic_ionisation_energy": {"eV": {"ωB97M-V": 8.97, "PBE0-D3(BJ)": 8.79, "r²SCAN-D4": 8.66, "B2GP-PLYP-D3(BJ)": 8.97, "CCSD(T)": 9.1}, "agreement": "They agree on its sign, and span 0.44 eV (5% of ωB97M-V's).", "of_which_eV": {"zero-point": -0.1, "spin–orbit": 0.0}}, "the_ion's_relaxation_from_the_neutral's_structure_in_ωB97M-V_eV": -0.48, "the_orbital_that_is_emptied_in_ωB97M-V": {"percent_on": {"N 2p": 68, "H 1s": 14, "B 2p": 9, "C 2p": 7}, "rms_radius_Å": 1.5, "without_that_electron_it_is_a": "doublet"}}, "attachment": {"notes": ["At the neutral's structure, BMe2(NHMe)⁻ isn't bound in these calculations, so no vertical affinity is given.", "No form of BMe2(NHMe)⁻ was found that holds its electron and lies less than 1 eV above BMe2(NHMe), in ωB97X-D3(BJ) and without zero-point energy."]}, "breaking": {"a_threshold_is": "The least energy that an electron has to bring, for two parts at rest in their lowest forms. An ion can appear later than that, since no barrier or rate of breaking is calculated, and attachment happens only at the molecule's resonances, which aren't calculated either. A negative threshold means that the step gives out energy. To break a bond into neutrals or an ion pair, an electron usually has to excite the molecule first, which can take several eV more than the energy given. Only the breaks that are listed were calculated, and another, such as one within a ligand or the loss of H2 or HX, may need less.", "breaks": [{"parts": [{"species": "BMe(NHMe)", "name": "methyl(methylamido)boron", "spins": {"BMe(NHMe)": "doublet", "BMe(NHMe)⁺": "singlet", "BMe(NHMe)⁻": "singlet"}, "in_ωB97M-V_eV": {"adiabatic ionisation energy": 5.73, "adiabatic electron affinity": 0.08}}, {"species": "CH3", "name": "methyl radical", "spins": {"CH3": "doublet", "CH3⁺": "singlet", "CH3⁻": "singlet"}, "in_ωB97M-V_eV": {"adiabatic ionisation energy": 9.74, "adiabatic electron affinity": 0.05}}], "thresholds": [{"bond dissociation energy at 0 K": "BMe2(NHMe) → BMe(NHMe) + CH3", "eV": {"ωB97M-V": 4.46, "PBE0-D3(BJ)": 4.25, "r²SCAN-D4": 4.02, "B2GP-PLYP-D3(BJ)": 4.28, "CCSD(T)": 4.37}, "agreement": "They agree on its sign, and span 0.44 eV (10% of ωB97M-V's).", "of_which_eV": {"zero-point": -0.25, "spin–orbit": 0.0}}, {"dissociative ionisation": "e⁻ + BMe2(NHMe) → BMe(NHMe)⁺ + CH3 + 2 e⁻", "eV": {"ωB97M-V": 10.19, "PBE0-D3(BJ)": 10.22, "r²SCAN-D4": 10.04, "B2GP-PLYP-D3(BJ)": 10.12, "CCSD(T)": 10.29}, "agreement": "They agree on its sign, and span 0.25 eV (2% of ωB97M-V's).", "of_which_eV": {"zero-point": -0.25, "spin–orbit": 0.0}, "dissociation_energy_of_BMe2(NHMe)⁺_into_these_in_ωB97M-V_eV": 1.23}, {"dissociative ionisation": "e⁻ + BMe2(NHMe) → BMe(NHMe) + CH3⁺ + 2 e⁻", "eV": {"ωB97M-V": 14.2, "PBE0-D3(BJ)": 14.24, "r²SCAN-D4": 14.18, "B2GP-PLYP-D3(BJ)": 14.06, "CCSD(T)": 14.17}, "agreement": "They agree on its sign, and span 0.18 eV (1% of ωB97M-V's).", "of_which_eV": {"zero-point": -0.21, "spin–orbit": 0.0}, "dissociation_energy_of_BMe2(NHMe)⁺_into_these_in_ωB97M-V_eV": 5.23}, {"dissociative attachment": "e⁻ + BMe2(NHMe) → BMe(NHMe)⁻ + CH3", "eV": {"ωB97M-V": 4.39, "PBE0-D3(BJ)": 4.31, "r²SCAN-D4": 4.11, "B2GP-PLYP-D3(BJ)": 4.28, "CCSD(T)": 4.19}, "agreement": "They agree on its sign, and span 0.28 eV (6% of ωB97M-V's).", "of_which_eV": {"zero-point": -0.32, "spin–orbit": 0.0}}, {"dissociative attachment": "e⁻ + BMe2(NHMe) → BMe(NHMe) + CH3⁻", "eV": {"ωB97M-V": 4.41, "PBE0-D3(BJ)": 4.32, "r²SCAN-D4": 4.15, "B2GP-PLYP-D3(BJ)": 4.33, "CCSD(T)": 4.31}, "agreement": "They agree on its sign, and span 0.26 eV (6% of ωB97M-V's).", "of_which_eV": {"zero-point": -0.28, "spin–orbit": 0.0}}, {"ion pair": "e⁻ + BMe2(NHMe) → BMe(NHMe)⁺ + CH3⁻ + e⁻", "eV": {"ωB97M-V": 10.14, "PBE0-D3(BJ)": 10.29, "r²SCAN-D4": 10.17, "B2GP-PLYP-D3(BJ)": 10.17, "CCSD(T)": 10.24}, "agreement": "They agree on its sign, and span 0.15 eV (1% of ωB97M-V's).", "of_which_eV": {"zero-point": -0.28, "spin–orbit": 0.0}}]}, {"parts": [{"species": "BMe2", "name": "dimethylboron", "spins": {"BMe2": "doublet", "BMe2⁺": "singlet", "BMe2⁻": "singlet"}, "in_ωB97M-V_eV": {"adiabatic ionisation energy": 5.87, "adiabatic electron affinity": 0.06}}, {"species": "NHMe", "name": "methylaminyl radical", "spins": {"NHMe": "doublet", "NHMe⁺": "singlet", "NHMe⁻": "singlet"}, "in_ωB97M-V_eV": {"adiabatic ionisation energy, to NHMe⁺ (rearranged)": 5.94, "adiabatic electron affinity": 0.39}, "notes": ["NHMe⁺ has 1 stretched or broken C–H bond (2.00 Å) and 1 new N–H contact at a bonding distance (1.02 Å).", "In the search's def2-SVP, the lowest form with the neutral's bonds is a triplet 3.9 eV higher, which may not be a minimum."]}], "thresholds": [{"bond dissociation energy at 0 K": "BMe2(NHMe) → BMe2 + NHMe", "eV": {"ωB97M-V": 5.62, "PBE0-D3(BJ)": 5.4, "r²SCAN-D4": 5.21, "B2GP-PLYP-D3(BJ)": 5.52, "CCSD(T)": 5.6}, "agreement": "They agree on its sign, and span 0.41 eV (7% of ωB97M-V's).", "of_which_eV": {"zero-point": -0.28, "spin–orbit": 0.0}}, {"dissociative ionisation": "e⁻ + BMe2(NHMe) → BMe2⁺ + NHMe + 2 e⁻", "eV": {"ωB97M-V": 11.49, "PBE0-D3(BJ)": 11.48, "r²SCAN-D4": 11.32, "B2GP-PLYP-D3(BJ)": 11.52, "CCSD(T)": 11.67}, "agreement": "They agree on its sign, and span 0.35 eV (3% of ωB97M-V's).", "of_which_eV": {"zero-point": -0.28, "spin–orbit": 0.0}, "dissociation_energy_of_BMe2(NHMe)⁺_into_these_in_ωB97M-V_eV": 2.52}, {"dissociative ionisation": "e⁻ + BMe2(NHMe) → BMe2 + NHMe⁺ (rearranged) + 2 e⁻", "eV": {"ωB97M-V": 11.56, "PBE0-D3(BJ)": 11.5, "r²SCAN-D4": 11.4, "B2GP-PLYP-D3(BJ)": 11.48, "CCSD(T)": 11.56}, "agreement": "They agree on its sign, and span 0.16 eV (1% of ωB97M-V's).", "of_which_eV": {"zero-point": -0.14, "spin–orbit": 0.0}, "dissociation_energy_of_BMe2(NHMe)⁺_into_these_in_ωB97M-V_eV": 2.6}, {"dissociative attachment": "e⁻ + BMe2(NHMe) → BMe2⁻ + NHMe", "eV": {"ωB97M-V": 5.56, "PBE0-D3(BJ)": 5.52, "r²SCAN-D4": 5.36, "B2GP-PLYP-D3(BJ)": 5.57, "CCSD(T)": 5.44}, "agreement": "They agree on its sign, and span 0.21 eV (4% of ωB97M-V's).", "of_which_eV": {"zero-point": -0.33, "spin–orbit": 0.0}}, {"dissociative attachment": "e⁻ + BMe2(NHMe) → BMe2 + NHMe⁻", "eV": {"ωB97M-V": 5.23, "PBE0-D3(BJ)": 5.13, "r²SCAN-D4": 4.96, "B2GP-PLYP-D3(BJ)": 5.16, "CCSD(T)": 5.17}, "agreement": "They agree on its sign, and span 0.27 eV (5% of ωB97M-V's).", "of_which_eV": {"zero-point": -0.33, "spin–orbit": 0.0}}, {"ion pair": "e⁻ + BMe2(NHMe) → BMe2⁺ + NHMe⁻ + e⁻", "eV": {"ωB97M-V": 11.1, "PBE0-D3(BJ)": 11.21, "r²SCAN-D4": 11.07, "B2GP-PLYP-D3(BJ)": 11.16, "CCSD(T)": 11.23}, "agreement": "They agree on its sign, and span 0.16 eV (1% of ωB97M-V's).", "of_which_eV": {"zero-point": -0.34, "spin–orbit": 0.0}}]}], "notes": ["In ωB97M-V the lowest dissociative ionisation here is e⁻ + BMe2(NHMe) → BMe(NHMe)⁺ + CH3 + 2 e⁻, at 10.19 eV. It's the lowest in the other methods too.", "In ωB97M-V the lowest dissociative attachment here is e⁻ + BMe2(NHMe) → BMe(NHMe)⁻ + CH3, at 4.39 eV. It's the lowest in the other methods too."]}, "structures": [{"species": "BMe2(NHMe)", "spin": "singlet", "in_ωB97X-D3(BJ)": {"parts": [{"part": "B", "count": 1, "Hirshfeld_charge_e": 0.17}, {"part": "Me", "count": 2, "distances_Å": {"B–C": 1.59}, "Hirshfeld_charge_e": -0.08}, {"part": "NHMe", "count": 1, "distances_Å": {"B–N": 1.404}, "Hirshfeld_charge_e": -0.01}], "angles_degrees": {"C–B–C": [121], "C–B–N": [119, 121]}, "zero_point_energy_eV": 3.641, "atoms_Å": "B 0.000 0.000 0.000; C -0.114 -0.099 1.583; H -0.926 -0.780 1.891; H 0.814 -0.465 2.048; H -0.344 0.881 2.036; C 1.342 -0.403 -0.741; H 2.184 0.205 -0.366; H 1.311 -0.295 -1.838; H 1.607 -1.450 -0.512; C -2.398 0.864 -0.306; N -1.087 0.445 -0.769; H -3.200 0.233 -0.727; H -2.612 1.912 -0.577; H -2.448 0.784 0.788; H -0.973 0.494 -1.770"}}, {"species": "BMe2(NHMe)⁺", "spin": "doublet", "⟨S²⟩_in_ωB97M-V": 0.76, "starts_relaxed": {"by the learned potential": 22, "by DFT": 2}, "in_ωB97X-D3(BJ)": {"parts": [{"part": "B", "count": 1, "Hirshfeld_charge_e": 0.29, "Hirshfeld_spin": 0.04}, {"part": "Me", "count": 2, "distances_Å": {"B–C": 1.555}, "Hirshfeld_charge_e": 0.07, "Hirshfeld_spin": 0.05}, {"part": "NHMe", "count": 1, "distances_Å": {"B–N": 1.506}, "Hirshfeld_charge_e": 0.57, "Hirshfeld_spin": 0.85}], "angles_degrees": {"C–B–C": [127], "C–B–N": [116, 117]}, "zero_point_energy_eV": 3.541, "atoms_Å": "B 0.000 0.000 0.000; C -0.069 0.035 1.553; H -0.616 -0.885 1.845; H 0.934 -0.061 1.995; H -0.595 0.893 1.996; C 1.033 -0.758 -0.882; H 1.847 -0.024 -1.062; H 0.675 -1.089 -1.867; H 1.487 -1.601 -0.342; C -2.466 0.638 -0.584; N -1.047 0.784 -0.747; H -2.934 0.445 -1.567; H -2.877 1.603 -0.226; H -2.700 -0.161 0.129; H -0.754 1.476 -1.441"}}], "run_times": ["ωB97X-D3(BJ) relaxations of a neutral species, with its vibrations, and its single points in four functionals and with spin–orbit coupling, and its ions at that structure, its Hartree–Fock orbitals and its dipole in small fields, in PySCF, 5 runs (4 to 15 atoms): 35 to 435 s each on 4 vCPUs (AMD EPYC).", "CCSD(T) in a quadruple-zeta basis, in PySCF, 6 runs (11 to 15 atoms): 58 to 735 s each on 8 vCPUs (AMD EPYC).", "search over the ions' shapes, conformers and spins, with the learned potential OrbMol-v2, 5 runs (4 to 15 atoms): 24 to 46 s each on 4 vCPUs (AMD EPYC, Intel Xeon).", "ωB97X-D3(BJ) relaxations of a cation, with its vibrations, and its single points in four functionals and with spin–orbit coupling, in PySCF, 5 runs (4 to 15 atoms): 17 to 619 s each on 4 vCPUs (AMD EPYC).", "ωB97X-D3(BJ) relaxations of an anion, in PySCF (15 atoms): 73 s on 4 vCPUs (AMD EPYC).", "search over shapes, conformers and spins, with the learned potential OrbMol-v2 (11 atoms): 28 s on 4 vCPUs (AMD EPYC).", "ωB97X-D3(BJ) relaxations of an anion, with its vibrations, and its single points in four functionals and with spin–orbit coupling, in PySCF, 4 runs (4 to 11 atoms): 29 to 389 s each on 4 vCPUs (AMD EPYC).", "CCSD(T) in a quadruple-zeta basis, in PySCF, 9 runs (4 to 9 atoms): 9 to 128 s each on 4 vCPUs (AMD EPYC, Intel Xeon)."]}